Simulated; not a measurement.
{"formula": "CoSi", "space_group": "P2_13", "property": "the elastic constants, and the bulk, shear and Young's moduli", "method": {"name": "small strains, starting from the crystal as relaxed in AM05", "program": "VASP 6.6.1", "run_in": "AM05", "as_run": ["VASP strained the relaxed crystal, in AM05."], "in_general": "The cell is strained slightly along each independent direction, its atoms are relaxed, and the elastic constants are read from the stresses, in the ground state's own method and magnetic order. The moduli are Hill's means for a dense polycrystal at 0 K. They say how a perfect crystal gives at first, and nothing of when it yields or breaks. Our DFT code, VASP or ABINIT gives the forces and stresses, and our own scripts fit the constants to them. Outside our DFT code they also relax the atoms, and they correct VASP's stress for its cutoff."}, "notes": ["VASP strained the relaxed crystal, in AM05."], "structure": {"cell": {"a": 4.378}, "sites": [["Co", "4a", 0.1039, 0.1039, 0.1039], ["Si", "4a", 0.4064, 0.4064, 0.4064]], "relaxed_in": "AM05", "starting_structure": "a measured one from the Crystallography Open Database"}, "values": {"bulk_modulus_in_GPa": 248, "shear_modulus_in_GPa": 133, "Young's_modulus_in_GPa": 339}, "notes_on_the_results": {"notes": ["Elastic constants in GPa (atoms relaxed under strains of about 2%): C₁₁ = 423, C₁₂ = 160, C₄₄ = 134.", "A polycrystal, by Hill's mean: bulk modulus 248 GPa, shear modulus 133 GPa, Young's modulus 339 GPa, Poisson's ratio 0.27."]}, "run_times": {"this_calculation": ["The learned potential PET-OMat, finite-difference Hessian to precondition DFT's relaxation, 2 runs (8 atoms): 11 to 12 s each on 4 vCPUs (AMD EPYC).", "VASP, AM05 relaxation in a fixed cell for the elastic constants, 2 runs (8 atoms, 16×16×16 k-mesh, 3 steps): 29 to 39 min each on 16 vCPUs (AMD EPYC).", "Together these used 18 vCPU-hours."]}}